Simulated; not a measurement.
{"formula": "SrCuO2", "space_group": "Cmcm", "property": "a calculation that gave no result", "of": {"calculation": "a search for hops in a learned potential", "settings": {"ion": "Sr", "by": "interstitial"}}, "method": {"name": "a search for hops in a learned potential, for the crystal as relaxed in r²SCAN", "program": "UPET 0.3.1, and the DFT code"}, "notes": ["The remaining notes are on the crystal's structure and ground state.", "r²SCAN can choose the wrong magnetic order, or give one to a crystal that really has none."], "caution": "The crystal's structure or ground state is in some doubt; see the notes after the results.", "structure": {"cell": {"a": 3.591, "b": 16.225, "c": 3.913}, "sites": [["Sr", "4c", 0, 0.168, 0.25], ["Cu", "4c", 0, 0.4385, 0.25], ["O", "4c", 0, 0.3211, 0.25], ["O", "4c", 0, 0.5554, 0.25]], "relaxed_in": "r²SCAN", "starting_structure": "a calculated one from the Materials Project"}, "ground_state": {"method": "r²SCAN", "program": "dft", "energy_above_hull_meV_per_atom": 0, "magnetic_order": "antiferromagnetic"}, "notes_on_the_results": {"notes": ["No barrier is given for interstitial Sr, since the search in the learned potential failed to reach the saddle of a hop that may decide the barrier. So DFT had no sound path to calculate. The search ran in the learned potential PET-OMat, in a supercell of 64 atoms that repeats every 9.7 Å, with the crystal's lattice held. The interstitial and its saddles were then relaxed again in a cell of 320 atoms (16.9 Å), whose energies are given. The potential has no notion of charge. The interstitial can rest in several forms. The lowest turned up only along one of the paths, and is at (0.34, 0.45, 0.25), with 4 O at 2.33 to 2.51 Å and 4 Cu at 2.73 to 3.04 Å (1 atom of Cu has moved 2.0 Å). Form A, which is 0.01 eV higher, is at (0.17, 0.05, 0.75), with 4 O at 2.31 to 2.49 Å and 4 Cu at 2.73 to 3.03 Å (1 atom of Cu has moved 2.1 Å). Energies are counted from the interstitial's lowest form. The lowest hops are one of 3.91 Å along c, with its saddle at 1.40 eV; one of 2.41 Å in the bc plane, at 1.40 eV; one of 2.69 Å, at 1.40 eV; one of 4.09 Å in the ac plane, at 1.40 eV; one in which 2 atoms move together, by 6.17 and 2.87 Å, at 2.00 eV (5.26 in the smaller cell). Of 24 candidate hops, 9 were followed to a saddle, and 2 of those proved to be several hops in a row. As the potential relaxes them, without DFT, the hops that it followed to a saddle cross the crystal along c at 1.40 eV, which is at best an upper limit. That figure doesn't count as a value. Halfway along, and roughly relaxed by the potential in the smaller cell, one hop whose saddle wasn't reached lies at 0.26 eV. The search broke down there, so that is no result. Its band had its highest image at 4.33 eV when given up, which is no result either. Every barrier, place, length and energy here, but the perfect crystal's, comes from structures that the learned potential relaxed and DFT didn't. Fixed settings of the search for hops, unless a run says otherwise: BFGS relaxes the defect's forms to 0.015 eV/Å or for 150 steps, whichever comes first. A band starts with 5 to 9 images between its ends, and has springs of 1 eV/Å² and the improved tangent. FIRE moves it to 0.3 eV/Å or for 25 steps, and then, with its top image climbing and looser limits for the others, to 0.04 eV/Å or for 80 steps. A band that passes a resting place is split there. A top image that hasn't settled is then moved on its own, by BFGS. A hop is given up if its ends relax to other places, if over 0.12 eV/Å is left on its top image, or if an atom jumps over 2.2 Å between images. In a larger cell BFGS relaxes each form and saddle to 0.01 eV/Å or for 110 steps, with a saddle kept from moving along its band. Any band still running 120 minutes into the search is stopped, and so is any relaxation at 180 minutes. Within one search, any second potential only recalculates the energies, with no atom moved, and its figures aren't given here.", "The remaining notes are on the crystal's structure and ground state.", "Without a U, the gap in r²SCAN of a compound with moments on an open d shell can be several times too narrow."]}, "run_times": {"this_calculation": ["The learned potential PET-OMat, relaxations and nudged elastic bands for an interstitial's hops (65 atoms, at least 9 paths, minima and saddles relaxed again with 321 atoms): 71 min on 16 vCPUs (Intel Xeon)."]}}